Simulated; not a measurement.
{"formula": "AgGaS2", "space_group": "I-42d", "property": "point defect", "of": {"defect": "Ga on Ag's site"}, "method": {"name": "r²SCAN supercell at one k-point, searched from several starting structures in PBEsol, corrected for its size, and set against HSE06's band edges", "program": "VASP 6.6.1, with our DFT code for the band edges and the permittivity, and pydefect 0.10.1 for the correction", "known_error": "This sort of defect wasn't checked systematically, but donors' levels deeper than 0.1 eV were 0.4 eV from measured ones on average, and anion vacancies' 0.6 eV; formation energies were 0.5 eV off for Schottky and Frenkel pairs, nearly all in halides, and a like calculation of neutral oxygen vacancies was 0.8 eV off."}, "notes": ["Charges from +2 to 0 were calculated, in a supercell of 48 atoms whose images lie 10.5 Å apart. There, at one mean-value k-point, away from Γ, VASP relaxed nine defect structures with PBEsol, and then, with r²SCAN, the best at each charge that the defect held. A relaxation stops, often at its first step in the second functional, once it is predicted to gain under 4 meV more in the first or 8 meV in the second, and that gain is counted. One that runs out of steps may have up to 50 meV left. The size correction (after Kumagai and Oba) uses a static permittivity of 9.0 to 9.1 by axis.", "The remaining notes are on the crystal's structure and ground state.", "r²SCAN puts Cu's and Ag's filled d levels too high, so such a compound's gap is typically 0.6 to 1.1 eV too narrow, and can close."], "caution": "Some of these results are doubtful; see the notes after them.", "structure": {"cell": {"a": 5.756, "c": 10.391}, "sites": [["Ag", "4a", 0, 0, 0], ["Ga", "4b", 0, 0, 0.5], ["S", "8d", 0.2893, 0.25, 0.125]], "relaxed_in": "r²SCAN", "starting_structure": "a measured one from the Crystallography Open Database"}, "values": {"host_band_gap_eV": 2.25, "stable_charges": [2, 1, 0], "further_charges_may_be_stable": true, "transition_levels": [{"charges": "+2/+1", "above_valence_band_eV": 1.35, "below_conduction_band_eV": 0.89}, {"charges": "+1/0", "above_valence_band_eV": 1.42, "below_conduction_band_eV": 0.83}], "formation_energy_with_fermi_level_at_valence_band_top_eV": {"+2": -1.2, "+1": 0.15, "0": 1.57}, "formation_energy_with_fermi_level_in_mid_gap_eV": 1.04, "growth_for_these_energies": {"favours_the_defect": "most", "chemical_potentials_from_elements_at_0_K_eV": {"Ga": -0.57, "Ag": 0.0}, "in_equilibrium_with": ["solid GaS from the Materials Project"]}, "opposite_growth": {"chemical_potentials_from_elements_at_0_K_eV": {"Ga": -2.29, "Ag": -0.17}, "in_equilibrium_with": ["solid AgS₂ (structure by analogy)", "solid Ag₂S from the Materials Project"], "adds_to_formation_energy_eV": 1.55}, "unpaired_electrons": {"+2": 0, "+1": 1, "0": 0}, "capture_of_a_carrier": {"charge_before": 1, "captures": "hole", "zero_phonon_line_eV": 1.36, "relaxation_energy_eV": 0.7, "mean_phonon_energy_meV": 28, "huang_rhys_factor": 24.8, "classical_barrier_to_nonradiative_capture_eV": 0.16, "emission_peak_if_radiative_eV": 0.66, "emission_width_at_300_K_eV": 0.47}}, "ground_state": {"method": "r²SCAN", "program": "our DFT code", "energy_above_hull_meV_per_atom": 0, "magnetic_order": "none"}, "notes_on_the_results": {"notes": ["Aligned by the mean electrostatic potential, HSE06's valence-band top lies 0.49 eV below r²SCAN's, and its conduction-band bottom 0.22 eV above r²SCAN's, whose gap is 1.54 eV with the supercell's settings. Unless it is said below, a deep level stays put while those edges move, so its depth changes by that edge's shift.", "At a charge of +2, it has 4 S at 2.35 Å, where Ag had 4 S at 2.56 Å. At a charge of +1, with one unpaired electron and 39% of the atoms' spin on one Ga, it has 4 S at 2.54 Å, where Ag had 4 S at 2.56 Å. At a charge of 0, it has 4 S at 2.71 to 2.78 Å, where Ag had 4 S at 2.56 Å, and lies 0.5 Å off the site.", "At a charge of +1 the defect can capture a hole from the valence-band top, which frees 1.36 eV. The atoms then move, by 3.4 amu^½ Å in mass-weighted distance, and give 0.70 eV to phonons, so the emission peaks at 0.66 eV. Of that relaxation, 0.07 eV is the correction for the cell's size, mostly for the ions' polarisation beyond it. The motion and its forces are only those within the cell. By the forces that set off that motion, the phonons' mean energy is 28 meV, and so the Huang–Rhys factor is 25. That makes the band 0.33 eV wide at half its height in the cold, and 0.47 eV at 300 K. The two states' parabolas cross 0.16 eV up, which is the classical barrier to capture without light. Any error in HSE06's gap passes into these energies. Stiff modes rule the phonons' mean energy, so the Huang–Rhys factor is a lower bound. In our tests in GaN, this method's emission peaks were 0.15 to 0.9 eV too low.", "No run was made at a negative charge, since the search stops where PBEsol shows no level of the defect's own for more electrons, so such a state isn't ruled out.", "With the Fermi level less than 0.60 eV above the valence-band top its energy is below zero, so it would form until it had pushed the Fermi level back.", "The charge +1 is stable by only 0.03 eV, which is within this method's error, so it may not be stable at all. Places off the site weren't searched at a charge of +2, and so small an ion may lie lower at one. Only the nearest neighbours are listed, so longer bonds may be left out."]}, "run_times": {"this_property": ["Our DFT code, r²SCAN single point (8 atoms, 75 k-points): 6 s on 4 vCPUs (AMD EPYC).", "Our DFT code, HSE06 single point with band energies (8 atoms, 75 k-points, bands at 1 k-point): 32 s on 16 vCPUs (AMD EPYC).", "Our DFT code, r²SCAN single point with band energies (8 atoms, 5×5×5 k-mesh, bands at 4 k-points): 8 s on 4 vCPUs (AMD EPYC).", "Our DFT code, r²SCAN DFPT Γ-point phonons, permittivity and Born charges with their ground state (8 atoms, 5×5×5 k-mesh, further k-points of its own for the field's response): 34 s on 16 vCPUs (AMD EPYC).", "pydefect, finite-size charge corrections, 8 runs: 2 s each on 4 vCPUs (AMD EPYC), summing to 16 s.", "Its runs, timed or not, include those on the perfect crystal, and any on an element, but not those behind its hull of competing phases."]}}